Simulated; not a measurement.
{"formula": "Ni8Al2Sb", "space_group": "C2/m", "property": "plasma frequency and Fermi velocity", "method": {"name": "r²SCAN", "program": "The DFT code and BoltzTraP2 26.3.1", "known_error": "In our tests on 28 metals, its plasma frequencies missed the measured ones by 13% in the median and were mostly too high, most of all in the magnets Fe and FeSn, at 1.7 and 2.6 times the measured."}, "notes": ["BoltzTraP2 interpolated the bands from 10081 irreducible k-points. The sums over the Fermi surface are at 300 K, without spin–orbit coupling. The plasma frequency is Drude's, unscreened. All electrons are taken to have one mean free path λ, which isn't calculated. Correlations that make electrons heavier are left out."], "values": {"plasma_frequency_eV": 4.15, "rms_fermi_velocity_1e5_m_per_s": 3.09, "resistivity_times_mean_free_path_1e-16_ohm_m2": 9.67, "lowest_plasma_frequency_eV": 3.91, "highest_plasma_frequency_eV": 4.47, "resistivity_times_mean_free_path_along_best_axis_1e-16_ohm_m2": 8.61, "resistivity_times_mean_free_path_along_worst_axis_1e-16_ohm_m2": 11.4}, "structure": {"cell": {"a": 12.821, "b": 3.672, "c": 5.674, "beta": 105.78}, "sites": [["Ni", "4i", 0.0942, 0, 0.4658], ["Ni", "4i", 0.1822, 0, 0.9153], ["Ni", "4i", 0.3527, 0, 0.7983], ["Ni", "4i", 0.458, 0, 0.2824], ["Al", "4i", 0.2796, 0, 0.3473], ["Sb", "2a", 0, 0, 0]], "relaxed_in": "r²SCAN", "starting_structure": "a calculated one from the Alexandria database"}, "ground_state": {"method": "r²SCAN", "program": "dft", "energy_above_hull_meV_per_atom": 82, "magnetic_order": "none"}, "notes_on_the_results": {"notes": ["The plasma frequency is 4.47 eV at 6° from the normal to the ab plane, 4.05 along b and 3.91 at 6° from a, with a root mean square of 4.15. On their own k-mesh, these sums have 0.81 states per eV and atom at the Fermi level.", "The resistivity times λ is 8.61 × 10⁻¹⁶ Ω m² at 6° from the normal to the ab plane, 9.42 along b and 11.4 at 6° from a, with a harmonic mean of 9.67."]}, "run_times": {"this_property": ["r²SCAN single point with band energies, 23 runs (11 atoms, 392 k-points): from 14 s (bands at 609 k-points) to 43 s (bands at 917 k-points) on 16 vCPUs, summing to 7.8 min.", "BoltzTraP2, band interpolation and Boltzmann transport, 3 runs (11 atoms, 8 bands): from 8 s (168 irreducible k-points) to 15 s (1,217 irreducible k-points) on 4 vCPUs (AMD EPYC), summing to 32 s.", "BoltzTraP2, band interpolation and Boltzmann transport, 2 runs (11 atoms, 8 bands): 46 s (3,556 irreducible k-points) and 6.2 min (10,081 irreducible k-points) on 32 vCPUs (AMD EPYC).", "Together these used 5.8 vCPU-hours."]}}